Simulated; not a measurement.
{"material": "amorphous Ba₀.₆In₀.₄O₁.₂ on 4H-SiC", "family": "amorphous insulators on GaN and silicon carbide", "design": {"channel": "4H-SiC", "host": "Ba", "guest": "In", "share": 0.4, "nitrogen": 0}, "what": "one periodic stack of amorphous Ba₀.₆In₀.₄O₁.₂ and 4H-SiC(0001), with two interfaces", "formula": "Ba24In16C120H24O60Si120", "method": "Quenched from the melt with the learned potential PET-MAD, and partly relaxed in r²SCAN with the channel's inner planes held. The barriers use this stack's line-up, HSE06 edges for the channel, and dielectric-dependent PBE0 edges for the vibrating glass. The channel is two mirrored halves, whose backs are capped with hydrogen and face each other across a gap.", "check_against_measurements": {"summary": "Barriers for holes were compared with 18 photoemission values from three groups, mostly of simple oxides on GaN. A change of insulator within one group's values was 0.63 eV off, against 1.03 eV for predicting no change, but among the metal oxides alone it was hardly better than predicting no change. Barriers for electrons failed the same check (1.6 eV off, no better than no change), and oxynitrides, the interface's own dipole and the other properties are unchecked.", "properties": {"barrier for holes": {"bar": "missed, with an error in a change of 0.63 eV, where 0.5 was allowed and predicting no change gives 1.03", "least_change_taken_as_resolved": "0.65 eV"}}, "failed": {"barrier for electrons": "an error in a change of 1.63 eV, against a bar of 0.50 and 1.60 for predicting no change"}}, "known_limit": "Against 12 measured cases on GaN and SiC, ten of this method's conduction edges were within about 0.8 eV, as often high as low. MgO's was about 3 eV too low, and that of an oxide of Al and Ti 1.5 eV too high. So a change in the barrier for electrons between insulators was no better than predicting none.", "caveats": ["By our own rule, a cell is partly crystallised if its cations' strongest Bragg peak is over half a perfect crystal's. Glassy ones have 0.15 to 0.4 of it, and some lie between.", "The hybrid's gaps of these glasses can miss those of real films by about 2 eV either way. Silica's is 9.9 eV against a measured 8.9 (Afanas'ev and Stesmans, 2000), and MgO's barriers on GaN are 2.3 eV for holes and 0.1 for electrons, against a measured 1.2 and 2.8 (Supardan and colleagues, 2019)."], "quench_ps": 13.8, "partly_crystallised": false, "strongest_bragg_peak_of_the_cations": 0.208, "barriers_ev": {"electrons": -1.326, "holes": 1.898}, "r2scan_gap_at_one_k_point_ev": 1.158, "largest_force_left_ev_angstrom": 0.251, "structure_from_learned_potential": {"lattice_angstrom": [[9.228, 5.328, 0.0], [-9.228, 5.328, 0.0], [0.0, 0.0, 48.759]], "sites_fractional": [["Si", 0.0002, 0.5029, 0.5631], ["Si", 0.1681, 0.8361, 0.5525], ["Si", 0.0052, 0.007, 0.5641], ["Si", 0.1683, 0.3391, 0.5638], ["Si", 0.3353, 0.6714, 0.5621], ["Si", 0.3349, 0.1719, 0.5636], ["Si", 0.502, 0.5024, 0.5621], ["Si", 0.6736, 0.8395, 0.5619], ["Si", 0.5053, 0.0014, 0.5633], ["Si", 0.6702, 0.3382, 0.5638], ["Si", 0.8333, 0.6679, 0.5625], ["Si", 0.8403, 0.1717, 0.5625], ["C", 0.168, 0.6681, 0.5486], ["C", 0.3366, 0.0035, 0.5493], ["C", 0.1689, 0.1713, 0.5499], ["C", 0.3348, 0.504, 0.5495], ["C", 0.5033, 0.8356, 0.5491], ["C", 0.5024, 0.3355, 0.5497], ["C", 0.669, 0.6697, 0.549], ["C", 0.8393, 0.0042, 0.5492], ["C", 0.6699, 0.1701, 0.5501], ["C", 0.8351, 0.503, 0.5493], ["C", 0.0007, 0.8376, 0.5494], ["C", 0.0035, 0.3393, 0.5492], ["Si", 0.1668, 0.6653, 0.5095], ["Si", 0.3353, 0.002, 0.5099], ["Si", 0.1667, 0.1681, 0.5112], ["Si", 0.3336, 0.5004, 0.5109], ["Si", 0.5011, 0.8336, 0.5107], ["Si", 0.5004, 0.3339, 0.511], ["Si", 0.6665, 0.6666, 0.5106], ["Si", 0.8347, 0.0012, 0.5108], ["Si", 0.6676, 0.1674, 0.5112], ["Si", 0.8327, 0.4994, 0.5109], ["Si", 0.9987, 0.8343, 0.5098], ["Si", 0.0002, 0.334, 0.5109], ["C", 0.1667, 0.5, 0.4976], ["C", 0.3333, 0.8333, 0.4976], ["C", 0.1667, 1.0, 0.4976], ["C", 0.3333, 0.3333, 0.4976], ["C", 0.5, 0.6667, 0.4976], ["C", 0.5, 0.1667, 0.4976], ["C", 0.6667, 0.5, 0.4976], ["C", 0.8333, 0.8333, 0.4976], ["C", 0.6667, 1.0, 0.4976], ["C", 0.8333, 0.3333, 0.4976], ["C", 0.0, 0.6667, 0.4976], ["C", 0.0, 0.1667, 0.4976], ["Si", 0.1667, 0.5, 0.4588], ["Si", 0.3333, 0.8333, 0.4588], ["Si", 0.1667, 1.0, 0.4588], ["Si", 0.3333, 0.3333, 0.4588], ["Si", 0.5, 0.6667, 0.4588], ["Si", 0.5, 0.1667, 0.4588], ["Si", 0.6667, 0.5, 0.4588], ["Si", 0.8333, 0.8333, 0.4588], ["Si", 0.6667, 1.0, 0.4588], ["Si", 0.8333, 0.3333, 0.4588], ["Si", 0.0, 0.6667, 0.4588], ["Si", 0.0, 0.1667, 0.4588], ["C", 0.1667, 0.6667, 0.4458], ["C", 0.3333, 0.0, 0.4458], ["C", 0.1667, 0.1667, 0.4458], ["C", 0.3333, 0.5, 0.4458], ["C", 0.5, 0.8333, 0.4458], ["C", 0.5, 0.3333, 0.4458], ["C", 0.6667, 0.6667, 0.4458], ["C", 0.8333, 0.0, 0.4458], ["C", 0.6667, 0.1667, 0.4458], ["C", 0.8333, 0.5, 0.4458], ["C", 0.0, 0.8333, 0.4458], ["C", 0.0, 0.3333, 0.4458], ["Si", 0.1667, 0.6667, 0.4071], ["Si", 0.3333, 0.0, 0.4071], ["Si", 0.1667, 0.1667, 0.4071], ["Si", 0.3333, 0.5, 0.4071], ["Si", 0.5, 0.8333, 0.4071], ["Si", 0.5, 0.3333, 0.4071], ["Si", 0.6667, 0.6667, 0.4071], ["Si", 0.8333, 0.0, 0.4071], ["Si", 0.6667, 0.1667, 0.4071], ["Si", 0.8333, 0.5, 0.4071], ["Si", 0.0, 0.8333, 0.4071], ["Si", 0.0, 0.3333, 0.4071], ["C", 1.0, 0.5, 0.3943], ["C", 0.1667, 0.8333, 0.3943], ["C", 0.0, 0.0, 0.3943], ["C", 0.1667, 0.3333, 0.3943], ["C", 0.3333, 0.6667, 0.3943], ["C", 0.3333, 0.1667, 0.3943], ["C", 0.5, 0.5, 0.3943], ["C", 0.6667, 0.8333, 0.3943], ["C", 0.5, 1.0, 0.3943], ["C", 0.6667, 0.3333, 0.3943], ["C", 0.8333, 0.6667, 0.3943], ["C", 0.8333, 0.1667, 0.3943], ["Si", 1.0, 0.5, 0.3555], ["Si", 0.1667, 0.8333, 0.3555], ["Si", 0.0, 0.0, 0.3555], ["Si", 0.1667, 0.3333, 0.3555], ["Si", 0.3333, 0.6667, 0.3555], ["Si", 0.3333, 0.1667, 0.3555], ["Si", 0.5, 0.5, 0.3555], ["Si", 0.6667, 0.8333, 0.3555], ["Si", 0.5, 1.0, 0.3555], ["Si", 0.6667, 0.3333, 0.3555], ["Si", 0.8333, 0.6667, 0.3555], ["Si", 0.8333, 0.1667, 0.3555], ["C", 0.1667, 0.6667, 0.3425], ["C", 0.3333, 0.0, 0.3425], ["C", 0.1667, 0.1667, 0.3425], ["C", 0.3333, 0.5, 0.3425], ["C", 0.5, 0.8333, 0.3425], ["C", 0.5, 0.3333, 0.3425], ["C", 0.6667, 0.6667, 0.3425], ["C", 0.8333, 0.0, 0.3425], ["C", 0.6667, 0.1667, 0.3425], ["C", 0.8333, 0.5, 0.3425], ["C", 0.0, 0.8333, 0.3425], ["C", 0.0, 0.3333, 0.3425], ["H", 0.1667, 0.6667, 0.3206], ["H", 0.3333, 0.0, 0.3206], ["H", 0.1667, 0.1667, 0.3206], ["H", 0.3333, 0.5, 0.3206], ["H", 0.5, 0.8333, 0.3206], ["H", 0.5, 0.3333, 0.3206], ["H", 0.6667, 0.6667, 0.3206], ["H", 0.8333, 0.0, 0.3206], ["H", 0.6667, 0.1667, 0.3206], ["H", 0.8333, 0.5, 0.3206], ["H", 0.0, 0.8333, 0.3206], ["H", 0.0, 0.3333, 0.3206], ["Si", 0.0011, 0.5006, 0.0108], ["Si", 0.1562, 0.8234, 0.9998], ["Si", 0.9998, 0.9983, 0.9971], ["Si", 0.172, 0.3384, 0.999], ["Si", 0.3334, 0.667, 0.9987], ["Si", 0.3314, 0.1685, 0.9983], ["Si", 0.5008, 0.5041, 0.9991], ["Si", 0.6654, 0.8386, 0.9972], ["Si", 0.4902, 0.9973, 0.9984], ["Si", 0.6689, 0.3293, 0.9987], ["Si", 0.8314, 0.6661, 0.9977], ["Si", 0.8338, 0.1672, 0.9982], ["C", 0.1692, 0.6664, 0.0146], ["C", 0.3248, 0.9972, 0.0124], ["C", 0.1651, 0.1682, 0.012], ["C", 0.3344, 0.5023, 0.0131], ["C", 0.4971, 0.8337, 0.0121], ["C", 0.5024, 0.3347, 0.0118], ["C", 0.6673, 0.67, 0.0119], ["C", 0.8348, 0.002, 0.0117], ["C", 0.6647, 0.1629, 0.0122], ["C", 0.8328, 0.4998, 0.0133], ["C", 0.9953, 0.8314, 0.0126], ["C", 0.0012, 0.3327, 0.0132], ["Si", 0.169, 0.6683, 0.0529], ["Si", 0.3317, 0.0, 0.0508], ["Si", 0.1666, 0.1666, 0.0506], ["Si", 0.3344, 0.5006, 0.0513], ["Si", 0.5001, 0.8335, 0.0507], ["Si", 0.5, 0.333, 0.0506], ["Si", 0.6671, 0.6683, 0.0505], ["Si", 0.8331, 0.9997, 0.0504], ["Si", 0.6655, 0.1648, 0.0508], ["Si", 0.8315, 0.5003, 0.0524], ["Si", 0.9988, 0.834, 0.0509], ["Si", 0.0002, 0.3313, 0.0524], ["C", 0.1667, 0.5, 0.0644], ["C", 0.3333, 0.8333, 0.0644], ["C", 0.1667, 1.0, 0.0644], ["C", 0.3333, 0.3333, 0.0644], ["C", 0.5, 0.6667, 0.0644], ["C", 0.5, 0.1667, 0.0644], ["C", 0.6667, 0.5, 0.0644], ["C", 0.8333, 0.8333, 0.0644], ["C", 0.6667, 1.0, 0.0644], ["C", 0.8333, 0.3333, 0.0644], ["C", 0.0, 0.6667, 0.0644], ["C", 0.0, 0.1667, 0.0644], ["Si", 0.1667, 0.5, 0.1033], ["Si", 0.3333, 0.8333, 0.1033], ["Si", 0.1667, 1.0, 0.1033], ["Si", 0.3333, 0.3333, 0.1033], ["Si", 0.5, 0.6667, 0.1033], ["Si", 0.5, 0.1667, 0.1033], ["Si", 0.6667, 0.5, 0.1033], ["Si", 0.8333, 0.8333, 0.1033], ["Si", 0.6667, 1.0, 0.1033], ["Si", 0.8333, 0.3333, 0.1033], ["Si", 0.0, 0.6667, 0.1033], ["Si", 0.0, 0.1667, 0.1033], ["C", 0.1667, 0.6667, 0.1162], ["C", 0.3333, 0.0, 0.1162], ["C", 0.1667, 0.1667, 0.1162], ["C", 0.3333, 0.5, 0.1162], ["C", 0.5, 0.8333, 0.1162], ["C", 0.5, 0.3333, 0.1162], ["C", 0.6667, 0.6667, 0.1162], ["C", 0.8333, 0.0, 0.1162], ["C", 0.6667, 0.1667, 0.1162], ["C", 0.8333, 0.5, 0.1162], ["C", 0.0, 0.8333, 0.1162], ["C", 0.0, 0.3333, 0.1162], ["Si", 0.1667, 0.6667, 0.1549], ["Si", 0.3333, 0.0, 0.1549], ["Si", 0.1667, 0.1667, 0.1549], ["Si", 0.3333, 0.5, 0.1549], ["Si", 0.5, 0.8333, 0.1549], ["Si", 0.5, 0.3333, 0.1549], ["Si", 0.6667, 0.6667, 0.1549], ["Si", 0.8333, 0.0, 0.1549], ["Si", 0.6667, 0.1667, 0.1549], ["Si", 0.8333, 0.5, 0.1549], ["Si", 0.0, 0.8333, 0.1549], ["Si", 0.0, 0.3333, 0.1549], ["C", 1.0, 0.5, 0.1677], ["C", 0.1667, 0.8333, 0.1677], ["C", 0.0, 0.0, 0.1677], ["C", 0.1667, 0.3333, 0.1677], ["C", 0.3333, 0.6667, 0.1677], ["C", 0.3333, 0.1667, 0.1677], ["C", 0.5, 0.5, 0.1677], ["C", 0.6667, 0.8333, 0.1677], ["C", 0.5, 1.0, 0.1677], ["C", 0.6667, 0.3333, 0.1677], ["C", 0.8333, 0.6667, 0.1677], ["C", 0.8333, 0.1667, 0.1677], ["Si", 1.0, 0.5, 0.2066], ["Si", 0.1667, 0.8333, 0.2066], ["Si", 0.0, 0.0, 0.2066], ["Si", 0.1667, 0.3333, 0.2066], ["Si", 0.3333, 0.6667, 0.2066], ["Si", 0.3333, 0.1667, 0.2066], ["Si", 0.5, 0.5, 0.2066], ["Si", 0.6667, 0.8333, 0.2066], ["Si", 0.5, 1.0, 0.2066], ["Si", 0.6667, 0.3333, 0.2066], ["Si", 0.8333, 0.6667, 0.2066], ["Si", 0.8333, 0.1667, 0.2066], ["C", 0.1667, 0.6667, 0.2195], ["C", 0.3333, 0.0, 0.2195], ["C", 0.1667, 0.1667, 0.2195], ["C", 0.3333, 0.5, 0.2195], ["C", 0.5, 0.8333, 0.2195], ["C", 0.5, 0.3333, 0.2195], ["C", 0.6667, 0.6667, 0.2195], ["C", 0.8333, 0.0, 0.2195], ["C", 0.6667, 0.1667, 0.2195], ["C", 0.8333, 0.5, 0.2195], ["C", 0.0, 0.8333, 0.2195], ["C", 0.0, 0.3333, 0.2195], ["H", 0.1667, 0.6667, 0.2414], ["H", 0.3333, 0.0, 0.2414], ["H", 0.1667, 0.1667, 0.2414], ["H", 0.3333, 0.5, 0.2414], ["H", 0.5, 0.8333, 0.2414], ["H", 0.5, 0.3333, 0.2414], ["H", 0.6667, 0.6667, 0.2414], ["H", 0.8333, 0.0, 0.2414], ["H", 0.6667, 0.1667, 0.2414], ["H", 0.8333, 0.5, 0.2414], ["H", 0.0, 0.8333, 0.2414], ["H", 0.0, 0.3333, 0.2414], ["In", 0.4258, 0.0861, 0.866], ["In", 0.5873, 0.2882, 0.7244], ["O", 0.8038, 0.3913, 0.8412], ["In", 0.6504, 0.5901, 0.7876], ["O", 0.4838, 0.7837, 0.7223], ["Ba", 0.2445, 0.9582, 0.9361], ["Ba", 0.5285, 0.3492, 0.9335], ["O", 0.5095, 0.688, 0.6543], ["O", 0.8582, 0.1924, 0.9656], ["O", 0.8826, 0.4192, 0.7797], ["O", 0.8902, 0.6612, 0.8874], ["O", 0.6493, 0.1156, 0.7179], ["O", 0.5013, 0.5058, 0.5955], ["Ba", 0.8532, 0.9648, 0.7272], ["O", 0.0937, 0.4286, 0.8215], ["O", 0.2147, 0.4804, 0.7602], ["In", 0.6313, 0.906, 0.8613], ["O", 0.2618, 0.8044, 0.7501], ["Ba", 0.4068, 0.4544, 0.8607], ["O", 0.1186, 0.1184, 0.7189], ["Ba", 0.9727, 0.8398, 0.8469], ["O", 0.0269, 0.7234, 0.6461], ["O", 0.8559, 0.0787, 0.6539], ["In", 0.5035, 0.6808, 0.6139], ["O", 0.3131, 0.6623, 0.9658], ["Ba", 0.6845, 0.1641, 0.6304], ["O", 0.8215, 0.3265, 0.9045], ["O", 0.8117, 0.9622, 0.8334], ["O", 0.4099, 0.9419, 0.8977], ["O", 0.9378, 0.1301, 0.7723], ["Ba", 0.4583, 0.3302, 0.6369], ["In", 0.0172, 0.1731, 0.6227], ["O", 0.5737, 0.9744, 0.7857], ["O", 0.8547, 0.6613, 0.8048], ["O", 0.3849, 0.005, 0.6602], ["O", 0.0127, 0.5232, 0.5959], ["O", 0.4438, 0.1388, 0.7527], ["O", 0.4969, 0.9948, 0.5959], ["Ba", 0.6454, 0.0553, 0.9298], ["Ba", 0.3172, 0.29, 0.7639], ["O", 0.8259, 0.6422, 0.9653], ["Ba", 0.2349, 0.6876, 0.8783], ["O", 0.4541, 0.7175, 0.849], ["Ba", 0.7492, 0.7511, 0.927], ["Ba", 0.9581, 0.4922, 0.9448], ["O", 0.6135, 0.0843, 0.8486], ["O", 0.7275, 0.7917, 0.7687], ["In", 0.8574, 0.5318, 0.6219], ["In", 0.7598, 0.9647, 0.7936], ["O", 0.5365, 0.3164, 0.8791], ["Ba", 0.6095, 0.232, 0.8047], ["Ba", 0.5774, 0.594, 0.7025], ["O", 0.6645, 0.8534, 0.9646], ["Ba", 0.173, 0.5302, 0.6427], ["O", 0.0103, 0.0036, 0.5975], ["Ba", 0.0235, 0.1797, 0.9305], ["Ba", 0.5455, 0.9196, 0.6782], ["Ba", 0.93, 0.6401, 0.749], ["In", 0.4878, 0.9634, 0.7467], ["Ba", 0.8375, 0.8242, 0.6395], ["O", 0.4429, 0.3144, 0.6969], ["In", 0.8985, 0.599, 0.6802], ["O", 0.4782, 0.4298, 0.8081], ["O", 0.3267, 0.6771, 0.5956], ["O", 0.4938, 0.5118, 0.966], ["O", 0.843, 0.6801, 0.5952], ["O", 0.4931, 0.5576, 0.9092], ["O", 0.7834, 0.9768, 0.8929], ["O", 0.0063, 0.9941, 0.964], ["Ba", 0.9242, 0.3136, 0.6991], ["O", 0.7163, 0.5445, 0.6523], ["O", 0.8545, 0.1737, 0.5954], ["In", 0.9622, 0.5449, 0.8171], ["O", 0.1662, 0.3441, 0.5969], ["O", 0.8997, 0.4116, 0.6533], ["O", 0.2453, 0.4772, 0.6971], ["O", 0.789, 0.4413, 0.7112], ["In", 0.7608, 0.4443, 0.8794], ["In", 0.028, 0.3443, 0.7824], ["O", 0.1719, 0.4572, 0.9092], ["O", 0.1286, 0.7751, 0.9683], ["O", 0.8828, 0.7701, 0.7019], ["O", 0.1386, 0.7291, 0.8316], ["O", 0.4679, 0.9979, 0.966], ["O", 0.6805, 0.8443, 0.5952], ["O", 0.6809, 0.3515, 0.5971], ["O", 0.3345, 0.1616, 0.5961], ["Ba", 0.2435, 0.9101, 0.6183], ["O", 0.1738, 0.3554, 0.966], ["In", 0.2329, 0.2804, 0.692], ["In", 0.3401, 0.5299, 0.9388], ["Ba", 0.3318, 0.7133, 0.8016], ["O", 0.6941, 0.3345, 0.9663], ["O", 0.3305, 0.1768, 0.9652], ["In", 0.2565, 0.6279, 0.727], ["Ba", 0.9043, 0.2372, 0.8609], ["Ba", 0.2006, 0.93, 0.7016], ["O", 0.1925, 0.2759, 0.6505], ["O", 0.0886, 0.6325, 0.7038], ["O", 0.5993, 0.4713, 0.7501]]}, "structure_after_r2scan": {"lattice_angstrom": [[9.228, 5.328, 0.0], [-9.228, 5.328, 0.0], [0.0, 0.0, 48.759]], "sites_fractional": [["Si", 0.0014, 0.5017, 0.5625], ["Si", 0.168, 0.8349, 0.5527], ["Si", 0.0049, 0.0045, 0.5637], ["Si", 0.1685, 0.3367, 0.5638], ["Si", 0.3351, 0.6703, 0.5614], ["Si", 0.3348, 0.1691, 0.5636], ["Si", 0.5027, 0.5029, 0.5614], ["Si", 0.6747, 0.8388, 0.5618], ["Si", 0.5052, 0.9996, 0.5628], ["Si", 0.6693, 0.336, 0.5635], ["Si", 0.8343, 0.6661, 0.5623], ["Si", 0.839, 0.1705, 0.5628], ["C", 0.1681, 0.6673, 0.5483], ["C", 0.337, 0.0022, 0.5492], ["C", 0.1692, 0.1697, 0.5501], ["C", 0.334, 0.5023, 0.5495], ["C", 0.504, 0.8342, 0.549], ["C", 0.5019, 0.3344, 0.5499], ["C", 0.6705, 0.6695, 0.5489], ["C", 0.8393, 0.0038, 0.5494], ["C", 0.6696, 0.1688, 0.5501], ["C", 0.8351, 0.5009, 0.5493], ["C", 0.0005, 0.8359, 0.5493], ["C", 0.0035, 0.3371, 0.5495], ["Si", 0.1668, 0.6656, 0.5093], ["Si", 0.3349, 0.0014, 0.5097], ["Si", 0.1668, 0.1679, 0.5112], ["Si", 0.3333, 0.5, 0.5107], ["Si", 0.5014, 0.8334, 0.5105], ["Si", 0.5002, 0.3335, 0.511], ["Si", 0.667, 0.6667, 0.5105], ["Si", 0.8347, 0.0012, 0.5108], ["Si", 0.6677, 0.1672, 0.5111], ["Si", 0.8326, 0.499, 0.5108], ["Si", 0.9989, 0.834, 0.5097], ["Si", 0.0002, 0.3336, 0.5109], ["C", 0.1667, 0.5, 0.4976], ["C", 0.3333, 0.8333, 0.4976], ["C", 0.1667, 1.0, 0.4976], ["C", 0.3333, 0.3333, 0.4976], ["C", 0.5, 0.6667, 0.4976], ["C", 0.5, 0.1667, 0.4976], ["C", 0.6667, 0.5, 0.4976], ["C", 0.8333, 0.8333, 0.4976], ["C", 0.6667, 1.0, 0.4976], ["C", 0.8333, 0.3333, 0.4976], ["C", 0.0, 0.6667, 0.4976], ["C", 0.0, 0.1667, 0.4976], ["Si", 0.1667, 0.5, 0.4588], ["Si", 0.3333, 0.8333, 0.4588], ["Si", 0.1667, 1.0, 0.4588], ["Si", 0.3333, 0.3333, 0.4588], ["Si", 0.5, 0.6667, 0.4588], ["Si", 0.5, 0.1667, 0.4588], ["Si", 0.6667, 0.5, 0.4588], ["Si", 0.8333, 0.8333, 0.4588], ["Si", 0.6667, 1.0, 0.4588], ["Si", 0.8333, 0.3333, 0.4588], ["Si", 0.0, 0.6667, 0.4588], ["Si", 0.0, 0.1667, 0.4588], ["C", 0.1667, 0.6667, 0.4458], ["C", 0.3333, 0.0, 0.4458], ["C", 0.1667, 0.1667, 0.4458], ["C", 0.3333, 0.5, 0.4458], ["C", 0.5, 0.8333, 0.4458], ["C", 0.5, 0.3333, 0.4458], ["C", 0.6667, 0.6667, 0.4458], ["C", 0.8333, 0.0, 0.4458], ["C", 0.6667, 0.1667, 0.4458], ["C", 0.8333, 0.5, 0.4458], ["C", 0.0, 0.8333, 0.4458], ["C", 0.0, 0.3333, 0.4458], ["Si", 0.1667, 0.6667, 0.4071], ["Si", 0.3333, 0.0, 0.4071], ["Si", 0.1667, 0.1667, 0.4071], ["Si", 0.3333, 0.5, 0.4071], ["Si", 0.5, 0.8333, 0.4071], ["Si", 0.5, 0.3333, 0.4071], ["Si", 0.6667, 0.6667, 0.4071], ["Si", 0.8333, 0.0, 0.4071], ["Si", 0.6667, 0.1667, 0.4071], ["Si", 0.8333, 0.5, 0.4071], ["Si", 0.0, 0.8333, 0.4071], ["Si", 0.0, 0.3333, 0.4071], ["C", 1.0, 0.5, 0.3943], ["C", 0.1667, 0.8333, 0.3943], ["C", 0.0, 0.0, 0.3943], ["C", 0.1667, 0.3333, 0.3943], ["C", 0.3333, 0.6667, 0.3943], ["C", 0.3333, 0.1667, 0.3943], ["C", 0.5, 0.5, 0.3943], ["C", 0.6667, 0.8333, 0.3943], ["C", 0.5, 1.0, 0.3943], ["C", 0.6667, 0.3333, 0.3943], ["C", 0.8333, 0.6667, 0.3943], ["C", 0.8333, 0.1667, 0.3943], ["Si", 1.0, 0.5, 0.3555], ["Si", 0.1667, 0.8333, 0.3555], ["Si", 0.0, 0.0, 0.3555], ["Si", 0.1667, 0.3333, 0.3555], ["Si", 0.3333, 0.6667, 0.3555], ["Si", 0.3333, 0.1667, 0.3555], ["Si", 0.5, 0.5, 0.3555], ["Si", 0.6667, 0.8333, 0.3555], ["Si", 0.5, 1.0, 0.3555], ["Si", 0.6667, 0.3333, 0.3555], ["Si", 0.8333, 0.6667, 0.3555], ["Si", 0.8333, 0.1667, 0.3555], ["C", 0.1667, 0.6667, 0.3425], ["C", 0.3333, 0.0, 0.3425], ["C", 0.1667, 0.1667, 0.3425], ["C", 0.3333, 0.5, 0.3425], ["C", 0.5, 0.8333, 0.3425], ["C", 0.5, 0.3333, 0.3425], ["C", 0.6667, 0.6667, 0.3425], ["C", 0.8333, 0.0, 0.3425], ["C", 0.6667, 0.1667, 0.3425], ["C", 0.8333, 0.5, 0.3425], ["C", 0.0, 0.8333, 0.3425], ["C", 0.0, 0.3333, 0.3425], ["H", 0.1667, 0.6667, 0.3206], ["H", 0.3333, 0.0, 0.3206], ["H", 0.1667, 0.1667, 0.3206], ["H", 0.3333, 0.5, 0.3206], ["H", 0.5, 0.8333, 0.3206], ["H", 0.5, 0.3333, 0.3206], ["H", 0.6667, 0.6667, 0.3206], ["H", 0.8333, 0.0, 0.3206], ["H", 0.6667, 0.1667, 0.3206], ["H", 0.8333, 0.5, 0.3206], ["H", 0.0, 0.8333, 0.3206], ["H", 0.0, 0.3333, 0.3206], ["Si", 0.9995, 0.4988, 0.0104], ["Si", 0.1519, 0.8183, 0.0007], ["Si", 0.9976, 0.9942, 0.9988], ["Si", 0.1674, 0.3339, 0.0001], ["Si", 0.3304, 0.6643, 0.9991], ["Si", 0.3275, 0.1658, 0.9989], ["Si", 0.4973, 0.5016, 0.9985], ["Si", 0.6637, 0.8362, 0.9984], ["Si", 0.4852, 0.9938, 0.9993], ["Si", 0.6631, 0.3262, 0.9988], ["Si", 0.8281, 0.6642, 0.9978], ["Si", 0.8307, 0.1653, 0.9991], ["C", 0.1675, 0.6637, 0.015], ["C", 0.321, 0.9947, 0.0126], ["C", 0.1623, 0.1653, 0.0124], ["C", 0.3318, 0.4994, 0.0128], ["C", 0.4949, 0.8316, 0.0122], ["C", 0.4988, 0.3329, 0.0115], ["C", 0.6639, 0.6669, 0.0116], ["C", 0.8327, 0.0001, 0.0121], ["C", 0.6607, 0.1604, 0.0121], ["C", 0.83, 0.4971, 0.0125], ["C", 0.9922, 0.8275, 0.0131], ["C", 0.9981, 0.3305, 0.0134], ["Si", 0.1685, 0.6675, 0.0532], ["Si", 0.3306, 0.9993, 0.0511], ["Si", 0.1663, 0.1662, 0.0511], ["Si", 0.334, 0.5001, 0.0513], ["Si", 0.4995, 0.8329, 0.0509], ["Si", 0.4994, 0.3328, 0.0507], ["Si", 0.6665, 0.6675, 0.0506], ["Si", 0.8328, 0.9995, 0.0508], ["Si", 0.6647, 0.1644, 0.0509], ["Si", 0.8316, 0.4998, 0.0523], ["Si", 0.998, 0.8329, 0.0513], ["Si", 0.9998, 0.3316, 0.0527], ["C", 0.1667, 0.5, 0.0644], ["C", 0.3333, 0.8333, 0.0644], ["C", 0.1667, 1.0, 0.0644], ["C", 0.3333, 0.3333, 0.0644], ["C", 0.5, 0.6667, 0.0644], ["C", 0.5, 0.1667, 0.0644], ["C", 0.6667, 0.5, 0.0644], ["C", 0.8333, 0.8333, 0.0644], ["C", 0.6667, 1.0, 0.0644], ["C", 0.8333, 0.3333, 0.0644], ["C", 0.0, 0.6667, 0.0644], ["C", 0.0, 0.1667, 0.0644], ["Si", 0.1667, 0.5, 0.1033], ["Si", 0.3333, 0.8333, 0.1033], ["Si", 0.1667, 1.0, 0.1033], ["Si", 0.3333, 0.3333, 0.1033], ["Si", 0.5, 0.6667, 0.1033], ["Si", 0.5, 0.1667, 0.1033], ["Si", 0.6667, 0.5, 0.1033], ["Si", 0.8333, 0.8333, 0.1033], ["Si", 0.6667, 1.0, 0.1033], ["Si", 0.8333, 0.3333, 0.1033], ["Si", 0.0, 0.6667, 0.1033], ["Si", 0.0, 0.1667, 0.1033], ["C", 0.1667, 0.6667, 0.1162], ["C", 0.3333, 0.0, 0.1162], ["C", 0.1667, 0.1667, 0.1162], ["C", 0.3333, 0.5, 0.1162], ["C", 0.5, 0.8333, 0.1162], ["C", 0.5, 0.3333, 0.1162], ["C", 0.6667, 0.6667, 0.1162], ["C", 0.8333, 0.0, 0.1162], ["C", 0.6667, 0.1667, 0.1162], ["C", 0.8333, 0.5, 0.1162], ["C", 0.0, 0.8333, 0.1162], ["C", 0.0, 0.3333, 0.1162], ["Si", 0.1667, 0.6667, 0.1549], ["Si", 0.3333, 0.0, 0.1549], ["Si", 0.1667, 0.1667, 0.1549], ["Si", 0.3333, 0.5, 0.1549], ["Si", 0.5, 0.8333, 0.1549], ["Si", 0.5, 0.3333, 0.1549], ["Si", 0.6667, 0.6667, 0.1549], ["Si", 0.8333, 0.0, 0.1549], ["Si", 0.6667, 0.1667, 0.1549], ["Si", 0.8333, 0.5, 0.1549], ["Si", 0.0, 0.8333, 0.1549], ["Si", 0.0, 0.3333, 0.1549], ["C", 1.0, 0.5, 0.1677], ["C", 0.1667, 0.8333, 0.1677], ["C", 0.0, 0.0, 0.1677], ["C", 0.1667, 0.3333, 0.1677], ["C", 0.3333, 0.6667, 0.1677], ["C", 0.3333, 0.1667, 0.1677], ["C", 0.5, 0.5, 0.1677], ["C", 0.6667, 0.8333, 0.1677], ["C", 0.5, 1.0, 0.1677], ["C", 0.6667, 0.3333, 0.1677], ["C", 0.8333, 0.6667, 0.1677], ["C", 0.8333, 0.1667, 0.1677], ["Si", 1.0, 0.5, 0.2066], ["Si", 0.1667, 0.8333, 0.2066], ["Si", 0.0, 0.0, 0.2066], ["Si", 0.1667, 0.3333, 0.2066], ["Si", 0.3333, 0.6667, 0.2066], ["Si", 0.3333, 0.1667, 0.2066], ["Si", 0.5, 0.5, 0.2066], ["Si", 0.6667, 0.8333, 0.2066], ["Si", 0.5, 1.0, 0.2066], ["Si", 0.6667, 0.3333, 0.2066], ["Si", 0.8333, 0.6667, 0.2066], ["Si", 0.8333, 0.1667, 0.2066], ["C", 0.1667, 0.6667, 0.2195], ["C", 0.3333, 0.0, 0.2195], ["C", 0.1667, 0.1667, 0.2195], ["C", 0.3333, 0.5, 0.2195], ["C", 0.5, 0.8333, 0.2195], ["C", 0.5, 0.3333, 0.2195], ["C", 0.6667, 0.6667, 0.2195], ["C", 0.8333, 0.0, 0.2195], ["C", 0.6667, 0.1667, 0.2195], ["C", 0.8333, 0.5, 0.2195], ["C", 0.0, 0.8333, 0.2195], ["C", 0.0, 0.3333, 0.2195], ["H", 0.1667, 0.6667, 0.2414], ["H", 0.3333, 0.0, 0.2414], ["H", 0.1667, 0.1667, 0.2414], ["H", 0.3333, 0.5, 0.2414], ["H", 0.5, 0.8333, 0.2414], ["H", 0.5, 0.3333, 0.2414], ["H", 0.6667, 0.6667, 0.2414], ["H", 0.8333, 0.0, 0.2414], ["H", 0.6667, 0.1667, 0.2414], ["H", 0.8333, 0.5, 0.2414], ["H", 0.0, 0.8333, 0.2414], ["H", 0.0, 0.3333, 0.2414], ["In", 0.5296, 0.1172, 0.876], ["In", 0.5982, 0.2568, 0.7221], ["O", 0.8114, 0.3738, 0.8438], ["In", 0.6579, 0.5671, 0.7852], ["O", 0.4971, 0.755, 0.7218], ["Ba", 0.2272, 0.949, 0.9385], ["Ba", 0.5091, 0.335, 0.9335], ["O", 0.487, 0.6435, 0.653], ["O", 0.851, 0.1889, 0.966], ["O", 0.9055, 0.3916, 0.7832], ["O", 0.8351, 0.6462, 0.8855], ["O", 0.6587, 0.0863, 0.7158], ["O", 0.5042, 0.5117, 0.5948], ["Ba", 0.8699, 0.9305, 0.7267], ["O", 0.1107, 0.4026, 0.8276], ["O", 0.2425, 0.4864, 0.7676], ["In", 0.6563, 0.8931, 0.8578], ["O", 0.277, 0.7825, 0.7493], ["Ba", 0.3872, 0.4362, 0.8511], ["O", 0.1293, 0.0691, 0.7155], ["Ba", 0.9583, 0.8043, 0.8444], ["O", 0.0334, 0.7086, 0.6476], ["O", 0.8489, 0.0569, 0.6536], ["In", 0.5039, 0.6862, 0.6129], ["O", 0.3115, 0.6602, 0.9659], ["Ba", 0.669, 0.1513, 0.6308], ["O", 0.7204, 0.2709, 0.9008], ["O", 0.8403, 0.9633, 0.8325], ["O", 0.3871, 0.9404, 0.897], ["O", 0.9775, 0.1186, 0.773], ["Ba", 0.4535, 0.3411, 0.633], ["In", 0.0079, 0.1641, 0.6217], ["O", 0.598, 0.9605, 0.7836], ["O", 0.8527, 0.6204, 0.8055], ["O", 0.3883, 0.9509, 0.6589], ["O", 0.0163, 0.5218, 0.5955], ["O", 0.4671, 0.1215, 0.7532], ["O", 0.4968, 0.9897, 0.5955], ["Ba", 0.6351, 0.03, 0.9352], ["Ba", 0.3257, 0.2766, 0.7567], ["O", 0.8193, 0.6414, 0.9649], ["Ba", 0.2704, 0.673, 0.8805], ["O", 0.4804, 0.7057, 0.8455], ["Ba", 0.7092, 0.722, 0.9285], ["Ba", 0.9392, 0.4869, 0.9467], ["O", 0.6074, 0.0525, 0.8443], ["O", 0.7545, 0.7778, 0.7704], ["In", 0.8551, 0.5169, 0.6206], ["In", 0.7868, 0.9586, 0.7921], ["O", 0.5034, 0.2961, 0.8713], ["Ba", 0.6269, 0.2192, 0.8011], ["Ba", 0.5851, 0.5619, 0.7003], ["O", 0.6658, 0.8519, 0.9655], ["Ba", 0.1737, 0.525, 0.6394], ["O", 0.009, 0.9977, 0.5975], ["Ba", 0.01, 0.1537, 0.9339], ["Ba", 0.5656, 0.8914, 0.6766], ["Ba", 0.9402, 0.5979, 0.7479], ["In", 0.5028, 0.9404, 0.7448], ["Ba", 0.8461, 0.8113, 0.6381], ["O", 0.4544, 0.2811, 0.6945], ["In", 0.902, 0.565, 0.6795], ["O", 0.4846, 0.4038, 0.805], ["O", 0.3244, 0.6766, 0.5952], ["O", 0.4884, 0.5081, 0.9649], ["O", 0.845, 0.6732, 0.5954], ["O", 0.4383, 0.5425, 0.9064], ["O", 0.7755, 0.9697, 0.8931], ["O", 0.0053, 0.985, 0.9656], ["Ba", 0.9398, 0.2795, 0.6952], ["O", 0.7207, 0.5281, 0.6527], ["O", 0.8493, 0.1732, 0.596], ["In", 0.9755, 0.5206, 0.8192], ["O", 0.1667, 0.3387, 0.5973], ["O", 0.9016, 0.3936, 0.6517], ["O", 0.262, 0.4132, 0.711], ["O", 0.8032, 0.4056, 0.7105], ["In", 0.7305, 0.4369, 0.8755], ["In", 0.0586, 0.3272, 0.787], ["O", 0.1146, 0.4375, 0.9103], ["O", 0.1196, 0.764, 0.9691], ["O", 0.8886, 0.7292, 0.704], ["O", 0.1445, 0.7087, 0.8346], ["O", 0.455, 0.9897, 0.9668], ["O", 0.6852, 0.845, 0.5956], ["O", 0.6762, 0.3445, 0.5972], ["O", 0.3339, 0.1542, 0.5963], ["Ba", 0.2446, 0.8953, 0.6166], ["O", 0.1627, 0.3422, 0.9666], ["In", 0.2415, 0.2375, 0.6899], ["In", 0.308, 0.5086, 0.9401], ["Ba", 0.3467, 0.7182, 0.8007], ["O", 0.6795, 0.328, 0.9657], ["O", 0.3232, 0.1724, 0.9655], ["In", 0.2724, 0.5984, 0.7287], ["Ba", 0.9215, 0.2423, 0.8682], ["Ba", 0.2037, 0.8782, 0.698], ["O", 0.1774, 0.2672, 0.6522], ["O", 0.1035, 0.5866, 0.7027], ["O", 0.6204, 0.4517, 0.7482]]}, "definitions": "The barrier for holes is the channel's valence edge less the insulator's, and that for electrons is the insulator's conduction edge less the channel's. By our own rule, the glass's valence edge passes over one filled level for every 20 anions, which in oxides usually puts it 0.2 to 0.7 eV under the highest, and with nitrogen can put it further. Its conduction edge passes over up to as many empty levels that are spread over fewer than ten atoms.", "run_times": ["r²SCAN and HSE06 on the channel's crystal (8 atoms): 8 s on 16 vCPUs (Intel Xeon).", "melt, quench and vibrations of the glass with PET-MAD, 6 runs (99 atoms): 694 to 1,998 s each on 4 vCPUs (AMD EPYC, Intel Xeon).", "r²SCAN relaxation of the glass in the DFT code, 6 runs (99 atoms): 405 to 1,136 s each on 16 vCPUs (Intel Xeon).", "levels of the glass in the DFT code, once with HSE06 and twice with dielectric-dependent PBE0, 6 runs (99 atoms): 442 to 890 s each on 16 vCPUs (Intel Xeon).", "melt and quench of the insulator on the channel with PET-MAD, 10 runs (268 atoms): 1,232 to 2,537 s each on 16 vCPUs (AMD EPYC).", "r²SCAN relaxation of the stack in the DFT code, 10 runs (364 atoms): 293 to 583 s each on 16 vCPUs (Intel Xeon)."]}